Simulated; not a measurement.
{"material": "amorphous Ba₄₅Te₅₅ oxide", "nominal_atomic_percent": {"Ba": 17.65, "O": 60.78, "Te": 21.57}, "how_its_cells_were_made": "The learned potential PET-MAD-S 1.6 cooled 6 melts of about 102 atoms (starting temperature 3600 to 3900 K) at 78 to 86 K/ps, with its pressure corrected to DFT's, to 45% of their starting temperature, and then to 300 K in a few ps. VASP, in r²SCAN+rVV10 without spin, then relaxed each glass's atoms and volume at 0 K. Springs kept the hot anions from pairing. So fast a quench leaves more disorder than a real glass has, and the composition may really crystallise or unmix.", "cell": "Number 6 of 6. One cell's values scatter about the glass's.", "atoms_in_the_cell": {"Ba": 18, "O": 62, "Te": 22}, "structure": {"method": "A learned potential's quench, last relaxed in r²SCAN+rVV10 by our DFT code.", "cubic_cell_side_angstrom": 12.625, "positions_angstrom": {"Ba": [[9.93, 2.17, 11.92], [0.81, 9.84, 1.89], [5.81, 2.58, 12.28], [4.12, 10.04, 6.29], [0.95, 3.83, 6.25], [0.57, 11.88, 7.99], [4.88, 9.87, 1.42], [7.08, 11.77, 9.75], [11.64, 5.31, 2.65], [4.58, 5.69, 9.41], [7.07, 7.34, 11.54], [1.31, 3.02, 10.42], [11.99, 8.72, 5.64], [4.71, 1.98, 7.36], [10.93, 9.37, 10.49], [7.46, 7.54, 7.26], [6.83, 5.81, 2.87], [5.67, 0.55, 3.63]], "O": [[0.46, 7.47, 3.31], [9.45, 6.26, 5.95], [12.55, 8.2, 12.54], [6.83, 2.21, 5.46], [12.38, 1.35, 11.53], [3.92, 3.52, 5.15], [5.08, 0.76, 10.35], [2.92, 8.12, 2.03], [5.9, 3.44, 9.35], [8.84, 4.38, 3.85], [11.45, 6.3, 10.8], [4.31, 4.87, 2.77], [3.5, 4.46, 11.57], [2.75, 1.2, 11.82], [5.66, 8.13, 9.33], [3.73, 0.07, 5.75], [5.82, 5.37, 6.77], [4.65, 10.74, 8.88], [1.64, 9.3, 7.46], [7.77, 0.47, 11.98], [1.14, 6.71, 6.3], [3.06, 12.44, 3.15], [7.15, 8.26, 1.5], [7.46, 5.81, 9.38], [4.2, 7.24, 11.69], [2.79, 11.45, 0.67], [9.48, 9.12, 6.23], [5.74, 5.41, 0.34], [0.49, 5.01, 8.79], [5.64, 9.94, 11.41], [5.49, 10.39, 3.96], [10.18, 3.24, 1.71], [7.92, 12.3, 4.88], [8.67, 9.69, 8.92], [6.6, 7.86, 4.63], [4.43, 1.15, 1.34], [9.29, 0.65, 1.68], [2.12, 9.32, 4.41], [11.75, 11.65, 5.7], [9.45, 6.75, 1.99], [1.64, 4.61, 3.75], [10.96, 3.56, 9.78], [6.75, 11.81, 1.69], [11.2, 10.18, 3.36], [3.24, 4.62, 7.45], [1.66, 1.77, 4.81], [11.22, 4.19, 5.25], [3.71, 7.34, 7.14], [0.34, 5.31, 0.31], [7.33, 2.79, 2.02], [10.63, 11.75, 11.93], [6.92, 0.47, 7.57], [11.19, 10.33, 8.07], [12.59, 1.87, 8.15], [8.01, 3.68, 11.11], [12.14, 7.57, 8.49], [9.26, 8.51, 12.32], [2.62, 0.95, 9.06], [0.4, 11.3, 10.53], [0.33, 12.28, 3.16], [6.78, 9.96, 6.38], [10.02, 0.91, 9.26]], "Te": [[9.45, 10.55, 7.42], [2.29, 7.57, 3.73], [12.43, 12.2, 12.05], [0.55, 6.67, 11.74], [3.9, 5.79, 0.25], [4.44, 9.32, 10.1], [7.69, 3.95, 9.31], [3.41, 12.61, 10.47], [1.82, 7.48, 7.85], [9.43, 4.45, 5.67], [4.12, 5.56, 6.05], [11.25, 11.96, 3.92], [8.32, 11.94, 0.73], [8.06, 1.0, 6.19], [7.13, 9.68, 4.56], [2.67, 0.59, 1.25], [10.78, 2.32, 8.35], [9.04, 8.51, 1.56], [8.95, 2.42, 2.83], [2.07, 12.59, 4.77], [3.14, 3.56, 3.4], [11.47, 5.84, 8.91]]}}, "density": {"method": "The volume that VASP's r²SCAN+rVV10 gave after the learned potential's quench.", "known_error": "It was 4% from the measured density (root mean square) in 45 oxide glasses and dense films.", "g_per_cm3": 5.17}, "thermal_conductivity": {"method": "Calculated by the harmonic theory of Allen and Feldman, in r²SCAN+rVV10 without spin, by our plane-wave PAW DFT code. That relaxed the cell's atoms again at its volume, to 0.003 eV/Å, and found its force constants by perturbation theory, at 500 eV and Γ. They were interpolated to 4×4×4 wavevectors, with the long-ranged forces of the Born charges. A mode's diffusivity sums its couplings to the others by the heat flux, and we gave that sum's delta function a Gaussian's standard deviation of 0.62 meV, which is four spacings of the lower half of the modes. The modes have Bose–Einstein statistics, and the structure is frozen at every temperature. Anharmonicity, the long free paths of sound waves, any electrons' heat and a film's interfaces are left out.", "known_error": "It usually reads low, and it failed its check on films. For about 55 bulk oxide glasses at room temperature, it gave a median 0.8 of the measured value, and 0.65 to 1.1 for eight in ten. About a quarter of those were measured as diffusivities, which we multiplied by our own heat capacities. For 19 oxide and nitride films the median was 0.8 too, but that range was 0.5 to 1.6, and it predicted the changes between one laboratory's films no better than assuming none. In–Zn and In–Ga–Zn oxides read 0.45 to 0.75, and no oxide of Hf or Zr could be checked. Other temperatures are nearly unchecked, and the cold values can be much lower still, as Si₃N₄'s was at 100 K.", "at_300_k_w_per_m_k": 0.343, "along_x_y_and_z_at_300_k_w_per_m_k": [0.327, 0.341, 0.361], "by_temperature_w_per_m_k": {"100 K": 0.254, "150 K": 0.291, "200 K": 0.315, "250 K": 0.331, "300 K": 0.343, "400 K": 0.358, "500 K": 0.366, "600 K": 0.372}}, "dielectric_response": {"method": "Perturbation theory in r²SCAN+rVV10 by our DFT code, on a shifted 2×2×2 mesh, with the ions' part from the harmonic modes at Γ. One soft mode can dominate that part in a cell.", "known_error": "These weren't themselves checked against measurements. In 356 oxide cells both constants were a median 2% above those of a method in VASP, whose static constant erred by about 25% against measured oxides. That one was 1.6 to 1.8 times too high for five of nine films with much La or Zr, and only 0.4 to 0.6 of the four highest measured constants, those of Nb₂O₅, SrTa₂O₆, LaLuO₃ and a bismuth borate.", "electronic_dielectric_constant": 3.45, "static_dielectric_constant": 12.0, "mean_born_charges_e": {"Ba": 2.76, "O": -1.85, "Te": 2.96}}, "run_times": ["r²SCAN+rVV10 relaxation, perturbation theory with a field and Allen–Feldman sums in our DFT code (102 atoms): 1,019 s on 16 vCPUs (AMD EPYC)."]}